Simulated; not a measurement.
{"material": "amorphous SiO₂/largely crystalline HfO₂ with an oxide layer of 75% Zr and 25% Pb", "family": "dipole layers between amorphous silica and largely crystalline hafnia", "design": {"dopant": "Zr", "codopant": "Pb", "share": 25}, "added_cations_1e14_per_cm2": {"Pb": 1.81, "Zr": 5.44}, "method": "Learned potentials made this structure. NEP89 quenched the two films, and PET-MAD relaxed them, and then, with every mass set to 25 u, melted the middle of the stack at 5000 K, held it at 3200 K for 4.5 ps, cooled it to 1400 K in 9 ps and then to 100 K, and relaxed it. r²SCAN at 500 eV (PAW, Γ point, dipole correction) then relaxed it for up to 12 steps, towards 0.12 eV/Å. Atoms tagged 0 stayed where the potentials put them, and those tagged 2 moved as one body. The undoped stacks' and crystalline oxides' values were calculated beforehand in the DFT code, with the same PAW files. A threshold shift is the vacuum step of a blank, which is the same stack with a layer of HfO₂, less this stack's.", "check_against_measurements": "This method missed its check: for six elements, differences between mean shifts were 0.32 V off, where 0.25 was allowed and predicting no change gives 0.44. That supports a large change's direction, and not its size. The other quantities are unchecked. No measured shift was compared for Pb. No measured shift was compared for Zr.", "limits": "There is no silicon channel, gate metal or fixed charge, and the layer was put at the interface by hand. The potentials have no explicit long-range electrostatics. PET-MAD's energies favour large dipoles more than r²SCAN's do, so it probably exaggerates differences between layers. The slab's free faces can set its gap. The melt's height is fixed by an assumed volume for each oxide, which the added thickness mostly repeats.", "note": "This is one small glass. Its step scatters from glass to glass by 0.6 to 1.2 V, depending on the layer, so only the mean of many is a prediction. A state's shares are as the DFT code divides it among the atoms, and another division would give other shares.", "zero_of_the_shifts": "The blank only adds HfO₂ to HfO₂, which should shift nothing, yet its vacuum step lies 0.26 ± 0.05 V from that of the stack with no layer, for an unknown cause. So the zero of these shifts is unsure by about that much, and those from the blank were mostly more negative than the measured ones. This layer's mean shift is negative from the blank and positive from the stack with no layer, so the calculation doesn't show which way it moves a threshold.", "threshold_shift_of_all_cells_V": {"mean": -0.246, "standard_error": 0.059, "cells": 128, "mean_from_the_stack_with_no_layer": 0.019}, "r2SCAN": {"vacuum_step_hafnia_less_silica_eV": -2.435, "slab_gap_eV": 2.739, "highest_filled_state_shares": {"O": 0.74, "Si": 0.03, "Hf": 0.02, "Zr": 0.01, "Pb": 0.21}, "lowest_empty_state_shares": {"O": 0.4, "Si": 0.0, "Hf": 0.6, "Zr": 0.0, "Pb": 0.0}, "threshold_shift_V": 0.76, "largest_force_left_eV_per_angstrom": 0.106, "dopants": {"Pb": {"effective_coordination_number": 3.11, "oxygen_bond_angstrom": 2.372, "share_of_its_oxygens_on_Si": 0.43, "share_of_its_oxygens_on_Hf": 0.71}, "Zr": {"effective_coordination_number": 5.37, "oxygen_bond_angstrom": 2.088, "share_of_its_oxygens_on_Si": 0.42, "share_of_its_oxygens_on_Hf": 0.7}}, "Si_O_Si_bridges": 41, "oxygens_on_one_Si": 14, "O_O_bonds": 0}, "structure_from_the_learned_potentials": {"cell_angstrom": [10.5, 10.5, 30.0], "elements": "O O O Si O O O Si Si Si O O O O Si O O O O O O O O O O Si Si O O O Si Si O Si O O Si O O O Si Si Si O Si O O Si O O O O O O O O Si O Si O O Si Si O Si O Si Si O Si O O O Hf O O Hf O O Hf O O O Hf O O Hf Hf Hf O O Hf Hf O O O Hf Hf O O O O O O O Hf O Hf Hf Hf O O O O O O O Hf O O Hf O O Hf O Hf O O O Hf Hf O Hf O O O O O O O O Hf Hf O Zr O O O O O O O Pb Zr O O O O O Pb Zr Zr O O Zr Zr", "tags": "1001110110101101100000101001101011100010000010100111001000101100001101112212211111121222211122112122221221111212122211112211211111112121122221211111111111111111111111", "positions_angstrom": [[8.239, 1.083, 11.883], [8.244, 7.063, 5.462], [1.873, 1.411, 7.281], [4.641, 4.442, 12.183], [2.735, 4.98, 15.577], [2.607, 6.537, 10.431], [1.326, 9.439, 7.55], [6.408, 6.419, 10.758], [0.119, 3.053, 9.697], [7.905, 9.722, 8.757], [9.002, 5.869, 20.099], [9.821, 8.393, 6.74], [7.291, 7.074, 11.93], [5.055, 3.415, 13.304], [4.308, 3.884, 6.67], [10.483, 2.244, 11.104], [5.88, 5.017, 11.327], [9.495, 9.501, 9.087], [7.973, 9.884, 5.547], [5.726, 4.216, 5.947], [7.394, 2.097, 5.814], [3.8, 10.243, 7.776], [7.84, 5.328, 14.278], [7.485, 3.846, 7.864], [7.375, 5.974, 9.517], [7.238, 3.66, 6.251], [0.405, 1.994, 7.031], [1.715, 3.408, 9.495], [4.581, 7.95, 14.547], [1.698, 5.361, 8.017], [3.6, 7.212, 13.493], [2.68, 9.256, 8.398], [10.357, 3.955, 14.756], [3.584, 7.886, 10.678], [10.07, 6.035, 13.444], [7.784, 0.582, 7.877], [1.443, 4.853, 6.487], [3.001, 4.612, 5.976], [1.177, 3.981, 17.238], [8.394, 4.509, 5.472], [8.338, 4.94, 8.722], [3.43, 1.327, 7.671], [1.965, 6.646, 8.956], [0.536, 7.417, 9.013], [7.714, 10.03, 11.825], [4.382, 4.26, 8.274], [9.508, 4.269, 9.678], [0.031, 8.687, 8.143], [7.431, 8.528, 7.719], [2.886, 9.274, 10.047], [3.405, 8.229, 12.254], [8.862, 3.57, 12.625], [0.649, 3.451, 6.394], [0.347, 5.81, 5.683], [7.263, 9.767, 10.241], [4.195, 2.248, 6.583], [9.213, 5.822, 5.998], [9.158, 5.789, 7.625], [2.783, 4.233, 17.005], [9.852, 1.128, 6.15], [2.228, 7.299, 14.409], [0.138, 2.341, 15.123], [8.248, 0.815, 6.323], [3.086, 7.684, 8.338], [8.273, 8.459, 6.304], [10.147, 2.132, 8.426], [9.198, 4.671, 13.748], [3.392, 3.441, 9.484], [3.798, 1.894, 9.143], [9.413, 2.075, 12.322], [8.944, 9.123, 12.428], [5.131, 7.417, 10.382], [9.202, 1.016, 22.262], [5.278, 9.853, 22.963], [9.242, 4.14, 18.337], [4.004, 2.71, 24.16], [5.478, 6.173, 22.65], [6.69, 0.646, 18.619], [9.546, 7.83, 21.864], [2.861, 4.645, 20.321], [3.657, 2.761, 19.969], [8.941, 3.733, 21.918], [6.569, 2.646, 17.049], [2.898, 7.736, 23.907], [8.695, 9.884, 17.354], [1.11, 4.386, 22.467], [5.372, 2.64, 22.62], [7.832, 0.973, 23.798], [0.44, 6.382, 22.45], [9.588, 7.699, 18.535], [8.906, 2.048, 19.46], [5.416, 9.492, 18.785], [2.658, 4.389, 23.77], [3.459, 9.69, 24.355], [7.272, 0.552, 15.242], [7.163, 6.926, 21.618], [0.039, 2.584, 22.727], [2.614, 0.879, 20.015], [6.077, 8.121, 23.452], [6.926, 5.961, 24.148], [3.864, 4.293, 22.125], [6.392, 4.359, 22.243], [9.772, 2.007, 16.464], [8.792, 9.494, 23.76], [1.203, 8.331, 22.997], [10.391, 5.81, 18.436], [3.788, 7.985, 18.596], [7.973, 1.174, 16.89], [8.056, 4.025, 19.954], [8.053, 7.595, 23.322], [4.174, 9.784, 20.418], [9.2, 2.643, 24.28], [5.094, 9.219, 16.773], [1.527, 2.719, 24.332], [1.628, 6.144, 24.211], [1.182, 0.727, 22.792], [1.607, 6.846, 17.12], [8.274, 7.911, 20.083], [2.337, 9.547, 16.122], [6.328, 4.525, 18.953], [10.289, 9.823, 22.199], [3.931, 7.763, 22.249], [9.226, 9.8, 20.449], [7.713, 0.701, 20.436], [6.215, 0.03, 24.538], [3.479, 7.834, 16.44], [6.689, 7.692, 18.69], [1.655, 1.21, 18.274], [6.727, 9.406, 20.566], [2.941, 8.123, 20.439], [5.364, 2.454, 18.602], [6.472, 2.487, 20.413], [7.964, 4.287, 23.645], [3.798, 2.945, 17.012], [6.495, 0.912, 22.234], [1.689, 6.536, 20.813], [4.374, 6.153, 20.473], [6.725, 2.726, 24.128], [9.356, 6.019, 23.658], [3.881, 0.914, 22.284], [4.083, 6.001, 24.169], [8.932, 8.123, 16.573], [2.757, 1.109, 23.931], [4.386, 0.624, 14.964], [3.111, 0.91, 16.413], [0.973, 4.416, 19.647], [3.944, 5.749, 12.944], [6.443, 9.778, 12.795], [0.993, 2.046, 20.679], [1.636, 1.823, 15.327], [9.659, 6.087, 16.535], [3.376, 4.996, 18.377], [5.833, 4.274, 15.193], [5.28, 6.187, 18.587], [10.107, 1.586, 13.738], [4.862, 6.351, 16.704], [4.164, 0.721, 18.354], [3.697, 3.838, 10.999], [1.59, 9.604, 20.591], [1.191, 9.553, 14.088], [5.842, 9.779, 14.73], [0.893, 5.996, 15.41], [7.476, 8.13, 15.14], [10.192, 8.182, 15.038], [8.445, 7.463, 13.478], [0.287, 2.653, 18.739]]}, "structure_after_r2SCAN": {"cell_angstrom": [10.5, 10.5, 30.0], "elements": "O O O Si O O O Si Si Si O O O O Si O O O O O O O O O O Si Si O O O Si Si O Si O O Si O O O Si Si Si O Si O O Si O O O O O O O O Si O Si O O Si Si O Si O Si Si O Si O O O Hf O O Hf O O Hf O O O Hf O O Hf Hf Hf O O Hf Hf O O O Hf Hf O O O O O O O Hf O Hf Hf Hf O O O O O O O Hf O O Hf O O Hf O Hf O O O Hf Hf O Hf O O O O O O O O Hf Hf O Zr O O O O O O O Pb Zr O O O O O Pb Zr Zr O O Zr Zr", "tags": "1001110110101101100000101001101011100010000010100111001000101100001101112212211111121222211122112122221221111212122211112211211111112121122221211111111111111111111111", "positions_angstrom": [[8.155, 1.12, 11.786], [8.244, 7.063, 5.462], [1.873, 1.411, 7.281], [4.674, 4.44, 12.122], [2.615, 4.954, 15.401], [2.604, 6.541, 10.428], [1.326, 9.439, 7.55], [6.392, 6.433, 10.69], [0.12, 3.06, 9.682], [7.905, 9.722, 8.757], [8.875, 5.881, 19.947], [9.821, 8.393, 6.74], [7.227, 7.108, 11.881], [5.126, 3.411, 13.226], [4.308, 3.884, 6.67], [10.465, 2.237, 11.079], [5.877, 5.014, 11.222], [9.495, 9.501, 9.087], [7.973, 9.884, 5.547], [5.726, 4.216, 5.947], [7.394, 2.097, 5.814], [3.8, 10.243, 7.776], [7.786, 5.366, 14.172], [7.485, 3.846, 7.864], [7.395, 6.009, 9.482], [7.238, 3.66, 6.251], [0.405, 1.994, 7.031], [1.712, 3.408, 9.486], [4.54, 7.986, 14.477], [1.698, 5.361, 8.017], [3.603, 7.215, 13.415], [2.68, 9.256, 8.398], [10.27, 3.979, 14.636], [3.593, 7.892, 10.618], [10.013, 6.045, 13.295], [7.784, 0.582, 7.877], [1.443, 4.853, 6.487], [3.001, 4.612, 5.976], [1.062, 3.992, 17.077], [8.394, 4.509, 5.472], [8.338, 4.94, 8.722], [3.43, 1.327, 7.671], [1.965, 6.646, 8.956], [0.536, 7.417, 9.013], [7.652, 10.064, 11.767], [4.382, 4.26, 8.274], [9.511, 4.274, 9.673], [0.031, 8.687, 8.143], [7.431, 8.528, 7.719], [2.876, 9.289, 10.035], [3.428, 8.239, 12.19], [8.783, 3.593, 12.51], [0.649, 3.451, 6.394], [0.347, 5.81, 5.683], [7.213, 9.758, 10.205], [4.195, 2.248, 6.583], [9.213, 5.822, 5.998], [9.158, 5.789, 7.625], [2.666, 4.231, 16.84], [9.852, 1.128, 6.15], [2.196, 7.296, 14.278], [0.056, 2.371, 15.008], [8.248, 0.815, 6.323], [3.086, 7.684, 8.338], [8.273, 8.459, 6.304], [10.147, 2.132, 8.426], [9.125, 4.697, 13.62], [3.39, 3.439, 9.473], [3.798, 1.894, 9.143], [9.336, 2.093, 12.237], [8.897, 9.176, 12.361], [5.124, 7.42, 10.294], [9.049, 1.039, 22.083], [5.126, 9.876, 22.784], [9.115, 4.177, 18.151], [3.852, 2.733, 23.982], [5.325, 6.196, 22.471], [6.559, 0.654, 18.465], [9.397, 7.858, 21.696], [2.725, 4.661, 20.141], [3.536, 2.78, 19.819], [8.784, 3.743, 21.738], [6.483, 2.674, 16.929], [2.745, 7.759, 23.728], [8.638, 9.933, 17.265], [0.957, 4.409, 22.289], [5.219, 2.663, 22.441], [7.679, 0.996, 23.62], [0.287, 6.405, 22.271], [9.499, 7.714, 18.404], [8.766, 2.064, 19.262], [5.288, 9.511, 18.646], [2.505, 4.412, 23.591], [3.306, 9.714, 24.177], [7.212, 0.578, 15.15], [7.016, 6.943, 21.444], [-0.114, 2.607, 22.548], [2.475, 0.905, 19.847], [5.924, 8.144, 23.273], [6.774, 5.984, 23.969], [3.711, 4.316, 21.946], [6.239, 4.382, 22.064], [9.704, 2.036, 16.358], [8.639, 9.517, 23.582], [1.05, 8.354, 22.819], [10.28, 5.824, 18.277], [3.656, 8.009, 18.437], [7.897, 1.208, 16.792], [7.924, 4.052, 19.762], [7.9, 7.618, 23.143], [4.039, 9.788, 20.277], [9.048, 2.666, 24.101], [4.983, 9.267, 16.652], [1.374, 2.742, 24.154], [1.475, 6.167, 24.032], [1.029, 0.75, 22.613], [1.522, 6.869, 16.956], [8.145, 7.925, 19.914], [2.221, 9.586, 15.934], [6.193, 4.555, 18.789], [10.136, 9.846, 22.02], [3.778, 7.786, 22.07], [9.091, 9.818, 20.274], [7.583, 0.723, 20.274], [6.062, 0.053, 24.359], [3.354, 7.883, 16.306], [6.552, 7.706, 18.547], [1.537, 1.235, 18.11], [6.602, 9.429, 20.419], [2.788, 8.152, 20.27], [5.243, 2.464, 18.445], [6.352, 2.509, 20.252], [7.811, 4.31, 23.467], [3.691, 2.956, 16.872], [6.342, 0.935, 22.055], [1.54, 6.557, 20.635], [4.231, 6.175, 20.306], [6.572, 2.748, 23.95], [9.204, 6.042, 23.479], [3.728, 0.937, 22.106], [3.93, 6.024, 23.99], [8.925, 8.202, 16.439], [2.604, 1.132, 23.752], [4.312, 0.655, 14.834], [3.018, 0.931, 16.255], [0.846, 4.422, 19.474], [4.018, 5.76, 12.908], [6.379, 9.802, 12.722], [0.852, 2.064, 20.502], [1.562, 1.87, 15.177], [9.596, 6.14, 16.372], [3.244, 5.01, 18.207], [5.795, 4.335, 15.104], [5.143, 6.21, 18.426], [9.989, 1.592, 13.666], [4.716, 6.38, 16.558], [4.032, 0.737, 18.222], [3.677, 3.85, 10.985], [1.446, 9.634, 20.433], [1.15, 9.575, 13.858], [5.771, 9.814, 14.64], [0.822, 6.01, 15.244], [7.446, 8.17, 15.058], [10.149, 8.216, 14.867], [8.414, 7.508, 13.39], [0.156, 2.666, 18.554]]}, "run_times": ["melt and quench of 2 cells with the learned potential PET-MAD, 64 runs (166 atoms): 2,293 to 5,320 s each on 4 vCPUs (AMD EPYC, Intel Xeon).", "r²SCAN relaxation, 128 runs (166 atoms): 128 to 1,080 s each on 16 vCPUs (AMD EPYC, Intel Xeon).", "HSE06 single point, 4 runs (166 atoms): 468 to 737 s each on 16 vCPUs (AMD EPYC, Intel Xeon)."]}